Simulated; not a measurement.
{"formula": "K2PbHfTe4", "space_group": "P2/m", "property": "relaxed structure and formation energy", "method": {"name": "r²SCAN+rVV10", "program": "dft"}, "notes": ["A learned potential took the relaxation's first steps, and DFT finished it. No distortion of lower symmetry was looked for, except any that an order of spins or orbitals brings, so the crystal may be unstable against one.", "The values with spin–orbit coupling rest on a further run, with no atom moved. All the others leave it out. In our tests on four compounds of Pb, formation energies lay 0.12 eV per atom below measured enthalpies on average without the coupling, and 0.03 below with it.", "The hull is built from a list of measured and predicted phases of these elements, in the same method. Most of those were relaxed by a learned potential and then loosely by DFT, which in a few left the potential's cell as it was.", "In our tests the cohesive energies of 22 transition metals missed by 0.4 eV per atom on average, and a compound carries its elements' errors in proportion.", "Without spin–orbit coupling, which lowers free atoms of Tl, Pb, Bi and Po, the cohesive energy is too high.", "A label such as K1 counts that element's sites, in the structure's order.", "The formation energy is relative to bcc K, fcc Pb, hcp Hf and trigonal Te.", "Our list of phases has no other structure of this formula, so none was compared.", "Without spin–orbit coupling, the gap in r²SCAN+rVV10 of a compound of Pb, Bi or Po can be far wider than the real one, as it is in PbTe and Bi₂Te₃.", "With spin–orbit coupling a gap in r²SCAN+rVV10 is usually too narrow, so it needn't be nearer the real one than the gap without."], "caution": "Some of these results are doubtful; see the notes after them.", "values": {"formation_energy_eV_per_atom": -0.999, "energy_above_hull_meV_per_atom": 6, "cohesive_energy_eV_per_atom": 3.71, "band_gap_eV": 0.54, "gap_is_direct": false, "least_direct_gap_eV": 0.65, "density_g_per_cm3": 5.86, "volume_Å3_per_atom": 34.49, "magnetic_order": "none", "formation_energy_with_spin_orbit_eV_per_atom": -0.969, "band_gap_with_spin_orbit_eV": 0.42, "least_direct_gap_with_spin_orbit_eV": 0.52, "dimensions_of_bonding": 3, "is_polar": false, "nearest_neighbours_Å": {"Hf–Te": 2.89, "Pb–Te": 3.18, "K–Te": 3.38}, "neighbours": {"K1": "6 Te (4 at 3.60 and 2 at 3.63 Å) [KTe₆ octahedron, angles 75 to 105°]", "K2": "6 Te (2 at 3.38 and 4 at 3.39 Å) [KTe₆ octahedron, angles 76 to 104°]", "Pb": "6 Te (2 at 3.18 and 4 at 3.19 Å) [PbTe₆ octahedron, angles 81 to 99°]", "Hf": "6 Te (2 at 2.89 and 4 at 2.96 Å) [HfTe₆ octahedron, angles 85 to 95°]", "Te1": "1 Hf at 2.89 Å, 2 Pb at 3.19 Å and 3 K (2 at 3.39 and 1 at 3.63 Å)", "Te2": "2 Hf at 2.96 Å, 1 Pb at 3.18 Å and 3 K (1 at 3.38 and 2 at 3.60 Å)"}, "lowest_mixture_of_other_formulas": [{"formula": "K2HfTe3", "space_group": "C2/m", "share_of_atoms": 0.75, "formation_energy_eV_per_atom": -1.176, "structure_is_from": "OQMD"}, {"formula": "PbTe", "space_group": "Fm-3m", "share_of_atoms": 0.25, "formation_energy_eV_per_atom": -0.489, "structure_is_from": "the Materials Project"}], "energy_above_that_mixture_meV_per_atom": 6}, "structure": {"cell": {"a": 7.876, "b": 4.367, "c": 8.367, "beta": 106.51}, "sites": [["K", "1a", 0, 0, 0], ["K", "1e", 0.5, 0.5, 0], ["Pb", "1f", 0, 0.5, 0.5], ["Hf", "1g", 0.5, 0, 0.5], ["Te", "2m", 0.2662, 0, 0.7103], ["Te", "2n", 0.2885, 0.5, 0.2995]], "relaxed_in": "r²SCAN+rVV10", "before_relaxation": {"source": "a calculated one from the Alexandria database", "space_group": "P2/m", "cell": {"a": 7.968, "b": 4.412, "c": 8.496, "beta": 106.47}, "sites": [["K", "1a", 0, 0, 0], ["K", "1e", 0.5, 0.5, 0], ["Pb", "1f", 0, 0.5, 0.5], ["Hf", "1g", 0.5, 0, 0.5], ["Te", "2m", 0.2672, 0, 0.7073], ["Te", "2n", 0.2909, 0.5, 0.3026]]}}, "notes_on_the_results": {"notes": ["With a gap as narrow as this crystal's, r²SCAN+rVV10 can put the wrong valley lowest, as it does in Ge.", "Through its 6 Te, Pb shares edges with 2 Pb and 4 Hf. Through its 6 Te, Hf shares edges with 4 Pb and 2 Hf. That count leaves out K.", "The relaxed crystal is itself among the listed phases, one from Alexandria.", "No moments survive from a start with parallel spins.", "The band gap is indirect, from the zone-boundary point k = (0.5, 0, 0) to the zone-boundary point k = (0.5, 0, −0.5). The least direct gap lies at the zone-boundary point k = (0.5, 0, 0). Here k is in the reciprocal axes of the conventional cell.", "Spin–orbit coupling changes the gap by at most a third, and on average narrows the direct gaps by under a third of the least one, so the bands are taken not to be inverted by it."], "on_the_method": {"known_error": "On compounds with a large volume per atom in our tests, it missed measured formation enthalpies by 0.06 eV per atom and volumes by 1.7% on average. Its competing phases and elements may have used any of our builds. Put on one zero, their energies agreed within 0.13 meV per atom in nine of ten, but about one magnetic run in fifty ended in another state."}}, "run_times": {"relaxation_and_ground_state": ["The learned potential PET-MAD, first guess at the structure, which DFT may not use (8 atoms): 13 s on 4 vCPUs (Intel Xeon).", "r²SCAN+rVV10 single point, 3 runs (8 atoms): from 11 s (48 k-points) to 21 s (140 k-points) on 4 vCPUs (Intel Xeon), summing to 52 s.", "r²SCAN+rVV10 single point (8 atoms, 192 k-points): 4 s on 16 vCPUs (AMD EPYC).", "r²SCAN+rVV10 relaxation (8 atoms, 72 k-points, 6 steps): 11 s on 16 vCPUs (Intel Xeon).", "r²SCAN+rVV10 single point with band energies (8 atoms, 80 k-points, bands at 139 k-points): 19 s on 16 vCPUs (Intel Xeon).", "r²SCAN+rVV10 single point with band energies, 3 runs (8 atoms, 80 k-points): from 12 s (bands at 10 k-points) to 26 s (bands at 35 k-points) on 4 vCPUs (Intel Xeon), summing to 54 s.", "r²SCAN+rVV10+SOC single point with band energies, 2 runs (8 atoms, 48 k-points): 10 s (bands at 13 k-points) and 21 s (with a search for the band edges over many further k-points) on 16 vCPUs (Intel Xeon).", "Together these used 25 vCPU-minutes."]}}